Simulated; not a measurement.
{"formula": "NaAgCuF6", "space_group": "P4_2nm", "property": "relaxed structure and formation energy", "method": {"name": "r²SCAN+U (U = 3 eV on Cu)", "program": "dft", "known_error": "On oxides, oxysalts and halides of mono- and divalent Cu in our tests, each left out of the fit of its elements' energies, it missed measured formation enthalpies by 0.02 eV per atom on average. Its competing phases and elements may have used any of our builds. Put on one zero, their energies agreed within 0.13 meV per atom in nine of ten, but about one magnetic run in fifty ended in another state."}, "notes": ["A learned potential took the relaxation's first steps, and DFT finished it. No distortion of lower symmetry was looked for, except any that an order of spins or orbitals brings, so the crystal may be unstable against one.", "The hull is built from a list of measured and predicted phases of these elements, in the same method. Most of those were relaxed by a learned potential and then loosely by DFT, which in a few left the potential's cell as it was.", "The energies of the metals with a U, and of O₂, F₂ and Cl₂, each have a shift that is fitted to measured formation enthalpies.", "A label such as F1 counts that element's sites, in the structure's order.", "The formation energy is relative to bcc Na, fcc Ag, Cu's fitted energy and F₂'s fitted energy.", "Our list of phases has no other structure of this formula, so none was compared.", "r²SCAN+U can choose the wrong magnetic order, or give one to a crystal that really has none.", "Where Cu is beyond divalent, the gap and the moments can be false: r²SCAN with a U gave both to LaCuO₃, whose films are paramagnetic metals (Wang et al., arXiv:2504.07369, 2025)."], "caution": "Some of these results are doubtful; see the notes after them.", "structure": {"cell": {"a": 4.823, "c": 9.902}, "sites": [["Na", "2a", 0, 0, 0], ["Ag", "2a", 0, 0, 0.3273], ["Cu", "2a", 0, 0, 0.6652], ["F", "4c", 0.1816, 0.1816, 0.5218], ["F", "4c", 0.195, 0.195, 0.8108], ["F", "4c", 0.2262, 0.2262, 0.1676]], "relaxed_in": "r²SCAN+U (U = 3 eV on Cu)", "before_relaxation": {"source": "a calculated one from the Alexandria database", "space_group": "P4_2nm", "cell": {"a": 4.964, "c": 9.916}, "sites": [["Na", "2a", 0, 0, 0], ["Ag", "2a", 0, 0, 0.3286], ["Cu", "2a", 0, 0, 0.6664], ["F", "4c", 0.1794, 0.1794, 0.5176], ["F", "4c", 0.1915, 0.1915, 0.8074], ["F", "4c", 0.2256, 0.2256, 0.1744]]}}, "values": {"formation_energy_eV_per_atom": -1.832, "energy_above_hull_meV_per_atom": 64, "band_gap_eV": 0.38, "gap_is_direct": false, "least_direct_gap_eV": 0.48, "density_g_per_cm3": 4.45, "volume_Å3_per_atom": 12.8, "magnetic_order": "antiferromagnetic", "kind_of_order_is_decided_in_this_method": true, "net_moment_μB_per_formula_unit": 0.0, "dimensions_of_bonding": 3, "is_polar": true, "nearest_neighbours_Å": {"Cu–F": 1.87, "Ag–F": 2.09, "Na–F": 2.18}, "neighbours": {"Na": "6 F (2 at 2.18, 2 at 2.27 and 2 at 2.30 Å) [NaF₆ octahedron, angles 71 to 102°]", "Ag": "6 F (2 at 2.09, 2 at 2.21 and 2 at 2.29 Å) [AgF₆ octahedron, angles 65 to 103°]", "Cu": "6 F (2 at 1.87, 2 at 1.88 and 2 at 1.96 Å) [CuF₆ octahedron, angles 82 to 96°]", "F1": "1 Cu at 1.88 Å, 1 Na at 2.18 Å and 1 Ag at 2.29 Å", "F2": "1 Cu at 1.96 Å, 1 Ag at 2.09 Å and 1 Na at 2.30 Å", "F3": "1 Cu at 1.87 Å, 1 Ag at 2.21 Å and 1 Na at 2.27 Å"}, "shortest_distances_of_other_pairs_Å": {"Na–Ag": 3.24, "Na–Cu": 3.32, "Ag–Cu": 3.35}, "lowest_mixture_of_other_formulas": [{"formula": "NaAgF4", "space_group": "I4/mcm", "share_of_atoms": 0.667, "formation_energy_eV_per_atom": -1.904, "structure_is_from": "the Materials Project"}, {"formula": "CuF2", "space_group": "P2_1/c", "share_of_atoms": 0.333, "formation_energy_eV_per_atom": -1.878, "structure_is_from": "the Materials Project"}], "energy_above_that_mixture_meV_per_atom": 64}, "notes_on_the_results": {"notes": ["Through its 6 F, Na shares edges with 1 Ag and 1 Cu, and corners with 4 Ag and 4 Cu. Through its 6 F, Ag shares edges with 1 Na and 1 Cu, and corners with 4 Na and 4 Cu. Through its 6 F, Cu shares edges with 1 Na and 1 Ag, and corners with 4 Na and 4 Ag.", "Occupations of the d shells' natural orbitals, out of 1 for each spin, with U = 3 eV on Cu: Cu, majority 0.99 × 4, 0.98 and minority 0.99 × 3, 0.46, 0.43.", "The electrons with a U may settle in several states, and this is the lowest that a search found in this cell.", "The band gap is indirect, from R to M. The least direct gap lies at a point near k = (0.35, 0.35, 0.5). Here k is in the reciprocal axes of the conventional cell.", "The crystal has moments on Ag, which has no U, and in our tests on such compounds the gap in r²SCAN+U was typically a third of HSE06's."]}, "run_times": {"relaxation_and_ground_state": ["The learned potential PET-MAD, first guess at the structure, which DFT may not use (18 atoms): 12 s on 4 vCPUs (Intel Xeon).", "r²SCAN+U single point, 16 runs (18 atoms): from 23 s (32 k-points, spin-polarised, light settings) to 66 s (75 k-points, spin-polarised) on 4 vCPUs (Intel Xeon), summing to 9.8 min.", "r²SCAN+U single point, 16 runs (spin-polarised): from 15 s (18 atoms, 192 k-points) to 94 s (36 atoms, 64 k-points, light settings) on 16 vCPUs, summing to 10 min.", "r²SCAN+U search for the lowest filling of the orbitals, 2 runs (18 atoms, 18 k-points, spin-polarised, light settings): 34 s to 2.0 min each on 4 vCPUs (Intel Xeon).", "r²SCAN+U relaxation, 3 runs (18 atoms, spin-polarised): from 18 s (72 k-points, 6 steps) to 42 s (192 k-points, 8 steps) on 16 vCPUs (Intel Xeon), summing to 86 s.", "r²SCAN+U single point with band energies, 2 runs (18 atoms, 192 k-points, spin-polarised): 30 s (bands at 66 k-points) and 2.9 min (bands at 127 k-points) on 16 vCPUs (Intel Xeon).", "Together these used 4.9 vCPU-hours."]}}